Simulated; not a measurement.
{"formula": "Cu2MgTiS4", "space_group": "I-42m", "property": "infrared spectrum", "method": {"name": "r²SCAN, from the harmonic vibrations at Γ and the Born charges", "program": "dft", "known_error": "In our tests of r²SCAN on 200 measured infrared and Raman lines of 41 crystals, half of the frequencies were within 1.6% and nine in ten within 7%, soft ones worst, but no intensity was compared with a measurement."}, "notes": ["By symmetry, the optical modes are 2A1 + 2B1, seen in Raman spectra alone; 4B2 + 6E, seen in both Raman and infrared spectra; and A2, seen in neither.", "Only a few kinds of bond are examined in naming a mode's motion, so it may also stretch others.", "The lines are at their harmonic, transverse frequencies. Stability away from Γ wasn't calculated. Intensities are areas, averaged over directions and for a mole of the formula as it's written. A relative one has the largest as 100, and is null where symmetry forbids the line. Brackets give the direction of the field that is absorbed. Only the main shares of the kinetic energy are given.", "The remaining notes are on the crystal's structure and ground state.", "r²SCAN puts Cu's and Ag's filled d levels too high, so such a compound's gap is typically 0.6 to 1.1 eV too narrow, and can close."], "caution": "Some of these results are doubtful; see the notes after them.", "structure": {"cell": {"a": 5.466, "c": 10.481}, "sites": [["Cu", "4d", 0, 0.5, 0.25], ["Mg", "2a", 0, 0, 0], ["Ti", "2b", 0, 0, 0.5], ["S", "8i", 0.2373, 0.2373, 0.3694]], "relaxed_in": "r²SCAN", "starting_structure": "a calculated one from the Alexandria database"}, "values": {"infrared_active_lines": 10, "strongest_line_cm-1": 413, "its_intensity_km_per_mol": 1082, "total_intensity_km_per_mol": 3194, "highest_polar_longitudinal_frequency_cm-1": 454, "lines": [{"frequency_cm-1": 66, "symmetry": "B1", "relative_intensity": null, "raman_active": true, "kinetic_energy": "Cu 89%"}, {"frequency_cm-1": 87, "symmetry": "E (⊥ c)", "relative_intensity": 0, "raman_active": true, "kinetic_energy": "Cu 38%, S 31%, Mg 15%"}, {"frequency_cm-1": 105, "symmetry": "E (⊥ c)", "relative_intensity": 1, "raman_active": true, "kinetic_energy": "Cu 72%, S 18%"}, {"frequency_cm-1": 127, "symmetry": "B2 (∥ c)", "relative_intensity": 0, "raman_active": true, "kinetic_energy": "S 39%, Ti 33%, Mg 25%"}, {"frequency_cm-1": 159, "symmetry": "B2 (∥ c)", "relative_intensity": 1, "raman_active": true, "kinetic_energy": "Cu 57%, S 25%", "motion": "stretches Cu–S"}, {"frequency_cm-1": 200, "symmetry": "E (⊥ c)", "relative_intensity": 3, "raman_active": true, "kinetic_energy": "S 39%, Cu 29%, Mg 17%", "motion": "stretches Cu–S"}, {"frequency_cm-1": 252, "symmetry": "E (⊥ c)", "relative_intensity": 13, "raman_active": true, "kinetic_energy": "S 76%, Cu 22%", "motion": "stretches Cu–S"}, {"frequency_cm-1": 274, "symmetry": "A2", "relative_intensity": null, "raman_active": false, "kinetic_energy": "S 100%", "motion": "stretches Cu–S"}, {"frequency_cm-1": 279, "symmetry": "A1", "relative_intensity": null, "raman_active": true, "kinetic_energy": "S 100%"}, {"frequency_cm-1": 280, "symmetry": "B1", "relative_intensity": null, "raman_active": true, "kinetic_energy": "S 89%", "motion": "stretches Cu–S"}, {"frequency_cm-1": 325, "symmetry": "B2 (∥ c)", "relative_intensity": 10, "raman_active": true, "kinetic_energy": "Mg 53%, S 46%"}, {"frequency_cm-1": 329, "symmetry": "E (⊥ c)", "relative_intensity": 71, "raman_active": true, "kinetic_energy": "Mg 56%, S 44%"}, {"frequency_cm-1": 368, "symmetry": "A1", "relative_intensity": null, "raman_active": true, "kinetic_energy": "S 100%", "motion": "stretches Ti–S"}, {"frequency_cm-1": 408, "symmetry": "E (⊥ c)", "relative_intensity": 94, "raman_active": true, "kinetic_energy": "S 53%, Ti 46%", "motion": "stretches Ti–S"}, {"frequency_cm-1": 413, "symmetry": "B2 (∥ c)", "relative_intensity": 100, "raman_active": true, "kinetic_energy": "S 51%, Ti 48%", "motion": "stretches Ti–S"}]}, "ground_state": {"method": "r²SCAN", "program": "dft", "energy_above_hull_meV_per_atom": 45, "magnetic_order": "none"}, "notes_on_the_results": {"notes": ["The second strongest line, at 408 cm⁻¹, is 94% as strong as the strongest, so a small error could make them change places.", "The Born charges, as means over directions and each element's atoms, are 0.65 for Cu, 2.25 for Mg, 3.68 for Ti and −1.81 for S. A line's dipole needn't follow from the mean Born charges, since their principal values run from 1.52 to 2.61 for Mg, from 3.13 to 4.76 for Ti and from −3.32 to −0.81 for S."]}, "run_times": {"this_property": ["r²SCAN DFPT Γ-point phonons, permittivity and Born charges with their ground state (8 atoms, 147 k-points, further k-points of its own for the field's response): 55 s on 16 vCPUs (Intel Xeon)."]}}